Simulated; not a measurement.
{"series": "The ions of MMe3(NHMe), in the gas", "what_changes": "the central atom, M", "about": "These values are gathered from the members' own records, and the series may have further members that aren't given here. A pair of members is compared in the methods that have both. The methods disagree on it if two put it in opposite orders, each by more than any stated margin, and it's otherwise too close to tell if one is within that margin. Signs are counted likewise. A percentage is null where the mean size is within the margin. Agreement between methods doesn't show that they're right.", "quantities": [{"quantity": "the vertical ionisation energy, in eV", "methods_and_checks": ["Single points in PySCF, in a triple-zeta basis with diffuse functions (quadruple zeta for CCSD(T)), on ωB97X-D3(BJ) structures, with a shared spin–orbit shift and, unless the value is vertical, zero-point energy. A member may never have been made. The check that follows covers only the members that are marked as within it. On 58 measured vertical ionisation energies of main-group molecules (all closed-shell, and mostly halides, hydrides and organics), ωB97M-V is off by a mean of 0.14 eV (1.3%), which passes the limit of 3% that was set beforehand, as do its trends."], "members": [{"member": "SiMe3(NHMe)", "ωB97M-V": 8.55, "PBE0-D3(BJ)": 8.31, "r²SCAN-D4": 8.17, "B2GP-PLYP-D3(BJ)": 8.55, "CCSD(T)": 8.66}, {"member": "GeMe3(NHMe)", "ωB97M-V": 8.36, "PBE0-D3(BJ)": 8.14, "r²SCAN-D4": 8.01, "B2GP-PLYP-D3(BJ)": 8.35, "CCSD(T)": 8.43}, {"member": "SnMe3(NHMe)", "ωB97M-V": 8.14, "PBE0-D3(BJ)": 7.92, "r²SCAN-D4": 7.79, "B2GP-PLYP-D3(BJ)": 8.11, "CCSD(T)": 8.21}], "agreement": {"margin": 0.05, "all methods": {"on_each_member's_sign": {"agree": 3, "disagree": 0}, "on_each_pair's_order": {"agree": 3, "disagree": 0}}, "PBE0-D3(BJ) against ωB97M-V": {"on_each_member's_sign": {"agree": 3, "disagree": 0}, "on_each_pair's_order": {"agree": 3, "disagree": 0}, "mean_difference": -0.227, "mean_absolute_difference_as_percent_of_the_mean_size": 2.7, "mean_absolute_difference_in_changes_between_members_as_percent_of_their_mean_size": 4.9}, "r²SCAN-D4 against ωB97M-V": {"on_each_member's_sign": {"agree": 3, "disagree": 0}, "on_each_pair's_order": {"agree": 3, "disagree": 0}, "mean_difference": -0.36, "mean_absolute_difference_as_percent_of_the_mean_size": 4.3, "mean_absolute_difference_in_changes_between_members_as_percent_of_their_mean_size": 7.3}, "B2GP-PLYP-D3(BJ) against ωB97M-V": {"on_each_member's_sign": {"agree": 3, "disagree": 0}, "on_each_pair's_order": {"agree": 3, "disagree": 0}, "mean_difference": -0.0133, "mean_absolute_difference_as_percent_of_the_mean_size": 0.2, "mean_absolute_difference_in_changes_between_members_as_percent_of_their_mean_size": 7.3}, "CCSD(T) against ωB97M-V": {"on_each_member's_sign": {"agree": 3, "disagree": 0}, "on_each_pair's_order": {"agree": 3, "disagree": 0}, "mean_difference": 0.0833, "mean_absolute_difference_as_percent_of_the_mean_size": 1.0, "mean_absolute_difference_in_changes_between_members_as_percent_of_their_mean_size": 9.8}}}, {"quantity": "the adiabatic ionisation energy, in eV", "methods_and_checks": ["Single points in PySCF, in a triple-zeta basis with diffuse functions (quadruple zeta for CCSD(T)), on ωB97X-D3(BJ) structures, with a shared spin–orbit shift and, unless the value is vertical, zero-point energy. A member may never have been made. Each ion has the lowest form that any start reached. Other isomers weren't searched for, and may lie lower. The check that follows covers only the members that are marked as within it. On 34 measured adiabatic ionisation energies of main-group molecules (mostly small hydrides, halides and alkyls, and none of Ga, In, Sn or Zn), ωB97M-V is off by a mean of 0.16 eV (1.6%), which passes the limit of 3% that was set beforehand, as do its trends."], "members": [{"member": "SiMe3(NHMe)", "ωB97M-V": 8.02, "PBE0-D3(BJ)": 7.84, "r²SCAN-D4": 7.74, "B2GP-PLYP-D3(BJ)": 8.02, "CCSD(T)": 8.13}, {"member": "GeMe3(NHMe)", "ωB97M-V": 7.69, "PBE0-D3(BJ)": 7.52, "r²SCAN-D4": 7.43, "B2GP-PLYP-D3(BJ)": 7.68, "CCSD(T)": 7.8}, {"member": "SnMe3(NHMe)", "ωB97M-V": 7.44, "PBE0-D3(BJ)": 7.28, "r²SCAN-D4": 7.2, "B2GP-PLYP-D3(BJ)": 7.42, "CCSD(T)": 7.55}], "agreement": {"margin": 0.05, "all methods": {"on_each_member's_sign": {"agree": 3, "disagree": 0}, "on_each_pair's_order": {"agree": 3, "disagree": 0}}, "PBE0-D3(BJ) against ωB97M-V": {"on_each_member's_sign": {"agree": 3, "disagree": 0}, "on_each_pair's_order": {"agree": 3, "disagree": 0}, "mean_difference": -0.17, "mean_absolute_difference_as_percent_of_the_mean_size": 2.2, "mean_absolute_difference_in_changes_between_members_as_percent_of_their_mean_size": 3.4}, "r²SCAN-D4 against ωB97M-V": {"on_each_member's_sign": {"agree": 3, "disagree": 0}, "on_each_pair's_order": {"agree": 3, "disagree": 0}, "mean_difference": -0.26, "mean_absolute_difference_as_percent_of_the_mean_size": 3.4, "mean_absolute_difference_in_changes_between_members_as_percent_of_their_mean_size": 6.9}, "B2GP-PLYP-D3(BJ) against ωB97M-V": {"on_each_member's_sign": {"agree": 3, "disagree": 0}, "on_each_pair's_order": {"agree": 3, "disagree": 0}, "mean_difference": -0.01, "mean_absolute_difference_as_percent_of_the_mean_size": 0.1, "mean_absolute_difference_in_changes_between_members_as_percent_of_their_mean_size": 3.4}, "CCSD(T) against ωB97M-V": {"on_each_member's_sign": {"agree": 3, "disagree": 0}, "on_each_pair's_order": {"agree": 3, "disagree": 0}, "mean_difference": 0.11, "mean_absolute_difference_as_percent_of_the_mean_size": 1.4, "mean_absolute_difference_in_changes_between_members_as_percent_of_their_mean_size": 0.0}}}, {"quantity": "the peak of the total cross section for ionisation by electrons, in Å²", "methods_and_checks": ["The binary-encounter-Bethe (BEB) model, on PySCF's Hartree–Fock orbitals with its threshold moved to DFT's ionisation energy, or on G₀W₀'s levels from ωB97X-D3(BJ). Both have core potentials beyond Ne. On 13 measured peak cross sections of main-group molecules (etchants, CO2 and halides of Si, Ga, Ge and Sn), BEB on Hartree–Fock's levels is off by a mean of 1.54 Å² (20.6%), and it misses the limits that were set beforehand (20% in values, 50% in their differences, and 85% of those with the right sign). On those 13, BEB on G₀W₀'s levels is off by 22.7%, and misses the limits too. On 7 more (alcohols, oxides of nitrogen and C2H2), which are too few to judge, the two are off by 12.5% and 20.6%, or 16.1% and 19.5% with a rough value for SiMe4."], "members": [{"member": "SiMe3(NHMe)", "BEB on Hartree–Fock's levels": 17.1, "BEB on G₀W₀'s levels": 18.9}, {"member": "GeMe3(NHMe)", "BEB on Hartree–Fock's levels": 17.5, "BEB on G₀W₀'s levels": 19.3}, {"member": "SnMe3(NHMe)", "BEB on Hartree–Fock's levels": 18.2, "BEB on G₀W₀'s levels": 20.0}], "agreement": {"BEB on G₀W₀'s levels against BEB on Hartree–Fock's levels": {"on_each_member's_sign": {"agree": 3, "disagree": 0}, "on_each_pair's_order": {"agree": 3, "disagree": 0}, "mean_difference": 1.8, "mean_absolute_difference_as_percent_of_the_mean_size": 10.2, "mean_absolute_difference_in_changes_between_members_as_percent_of_their_mean_size": 0.0}}}, {"quantity": "the mean static electronic polarisability, in Å³", "methods_and_checks": ["ωB97M-V without its VV10 term, in PySCF, with all electrons in x2c-TZVPPall and diffuse functions. The polarisability is the electronic part alone, from the dipole in small static fields. The check that follows covers only the members that are marked as within it. On 16 measured polarisabilities (of hydrides, halides, three metallocenes and OsO4), ωB97M-V is off by a mean of 0.31 Å³ (3.6%), which passes the limit of 6% that was set beforehand, as do its trends."], "members": [{"member": "SiMe3(NHMe)", "ωB97M-V": 12.7}, {"member": "GeMe3(NHMe)", "ωB97M-V": 13.5}, {"member": "SnMe3(NHMe)", "ωB97M-V": 14.9}]}]}